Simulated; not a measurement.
{"formula": "LaY5Cu4", "space_group": "P4/mmm", "property": "orbital make-up of the electronic states", "method": {"name": "r²SCAN, with Löwdin's projections of the states", "program": "our DFT code", "known_error": "In our tests on 61 crystals, our DFT code and VASP agreed within 0.05 eV on a centre and 1 point on a share nine times in ten, but another choice of orbitals often changes a share by 10 to 60% of itself, and typically moves a centre by 0.1 eV, or by 0.3 for an early metal's d and 0.7 for a metal's p."}, "notes": ["Our DFT code projects the states on free atoms' orbitals, made orthogonal by Löwdin's method, and our own script averages over energy, so counts and shares are approximate.", "A shell's centre is the mean energy of the middle 80% of its filled states, over all its element's atoms, and its marks are the means around their 10% and 90% points. Its count includes its share of the bonds, so a formally empty shell has one too.", "Energies are from the Fermi level, and states are counted down to −12 eV, or −17 for La 5d and Y 4d. A shell may have gaps between its marks, so its centre is a mean and needn't be a level. Weight in a distant band can pull a mark far out, and the centre too.", "Densities of states are of both spins, and are converged to about 5%, except beside narrow peaks and in dips. Those at the Fermi level are averaged over about 0.1 eV, so beside a steep edge they take in its tail.", "The rest of the states lies in shells that aren't named, such as most elements' outer s, or in no orbital, as between the atoms. Most metals' empty p shells aren't projected on, so their neighbours' counts and shares take in part of that weight.", "The d shells of La and Y are wide enough to take in part of the neighbours' states, so their weight in the filled states and at the Fermi level can be too high.", "The f shell of La is empty in the free atom, so its count is mixed in from other states, and its weight in the filled states and at the Fermi level depends much on the projection."], "values": {"filled_shells": {"La 5d": {"electrons_per_atom": 2.5, "centre_eV": -0.89, "lower_mark_eV": -1.9, "upper_mark_eV": -0.2}, "La 4f": {"electrons_per_atom": 0.1, "centre_eV": -0.5, "lower_mark_eV": -1.4, "upper_mark_eV": -0.1}, "Y 4d": {"electrons_per_atom": 2.2, "centre_eV": -1.78, "lower_mark_eV": -3.9, "upper_mark_eV": -0.3}, "Cu 3d": {"electrons_per_atom": 9.7, "centre_eV": -3.16, "lower_mark_eV": -3.5, "upper_mark_eV": -2.7}}, "states_at_the_fermi_level_per_eV_per_atom": 0.74, "mean_states_per_eV_per_atom_in_ranges_from_the_fermi_level": {"−1.5 to 0 eV": 0.76, "−0.3 to 0 eV": 0.76, "0 to 0.3 eV": 0.78, "0 to 1.5 eV": 0.94}, "shares_at_the_fermi_level_percent": {"Y 4d": 53, "La 5d": 21, "Cu 3d": 5, "La 4f": 2, "the rest": 19}, "states_at_the_fermi_level_per_eV_per_atom_of_its_element": {"La 5d": 1.53, "La 4f": 0.17, "Y 4d": 0.78, "Cu 3d": 0.091}}, "structure": {"cell": {"a": 3.48, "c": 19.586}, "sites": [["La", "1a", 0, 0, 0], ["Y", "1d", 0.5, 0.5, 0.5], ["Y", "2h", 0.5, 0.5, 0.1499], ["Y", "2h", 0.5, 0.5, 0.3239], ["Cu", "2g", 0, 0, 0.2338], ["Cu", "2g", 0, 0, 0.4127]], "relaxed_in": "r²SCAN", "starting_structure": "a calculated one from the Alexandria database"}, "ground_state": {"method": "r²SCAN", "program": "our DFT code", "energy_above_hull_meV_per_atom": 31, "magnetic_order": "none"}, "notes_on_the_results": {"notes": ["Within 1.5 eV of the Fermi level the density of states, per eV and atom and averaged over about 0.1 eV, is highest (1.62) at +0.70 eV. It stays above half of that from +0.23 to +1.08 eV. Within 1.5 eV of the Fermi level it is lowest (0.57) at the lower end of that range."]}, "run_times": {"this_property": ["Our DFT code, r²SCAN single point with density of states (10 atoms, 300 k-points, 1,444-point k-mesh for the density of states): 24 s on 16 vCPUs (AMD EPYC)."]}}